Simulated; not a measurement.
{"formula": "C13H14BrNO2S2", "space_group": "P-1", "property": "relaxed structure and formation energy", "method": {"name": "r²SCAN+rVV10", "program": "dft", "known_error": "On molecular and organic crystals with hydrogen in our tests, none with a Hubbard U, it put 14 formation energies 0.1 eV per atom below their measured enthalpies, and made volumes 5% too small, on average. Its competing phases and elements may have used any of our builds. Put on one zero, their energies agreed within 0.13 meV per atom in nine of ten, but about one magnetic run in fifty ended in another state."}, "notes": ["The hull is built from a list of measured and predicted phases of these elements, in the same method. Most of those were relaxed by a learned potential and then loosely by DFT, which in a few left the potential's cell as it was.", "The formation energy leaves out zero-point energy, which matters with so much hydrogen.", "The cohesive energy is relative to free atoms, and not to free molecules.", "An organic compound can lie far above the hull and still keep, since its bonds change only over high barriers.", "The groups are judged by their atoms' distances, and leave out bonds to metals.", "A label such as C1 counts that element's sites, in the structure's order.", "The formation energy is relative to graphite, H₂ molecules, O₂ molecules, N₂ molecules, orthorhombic S₈ and solid Br₂.", "Our list of phases has no other structure of this formula, so none was compared.", "In a crystal of molecules, the gap in r²SCAN+rVV10 was typically 35 to 45% narrower than by G₀W₀ in our tests."], "values": {"formation_energy_eV_per_atom": -0.075, "energy_above_hull_meV_per_atom": 286, "cohesive_energy_eV_per_atom": 4.65, "band_gap_eV": 2.25, "gap_is_direct": true, "least_direct_gap_eV": 2.25, "density_g_per_cm3": 1.71, "volume_Å3_per_atom": 10.61, "magnetic_order": "none", "covalent_groups_of_non_metals_per_formula_unit": {"C13H14BrNO2S2": 1}, "dimensions_of_bonding": 0, "is_polar": false, "nearest_neighbours_Å": {"C–H": 1.08, "C–N": 1.16, "C–O": 1.35, "C–C": 1.37, "C–S": 1.75, "C–Br": 1.9}, "neighbours": {"C1 and C5": "3 C at 1.37 to 1.48 Å", "C2": "1 N at 1.16 Å and 1 C at 1.42 Å (N–C–C 176°)", "C3 and C8": "1 H at 1.08 Å and 2 C at 1.38 to 1.40 Å (C–C–C 120 to 122°)", "C4": "2 C at 1.39 Å (122° apart) and 1 Br at 1.90 Å", "C6 and C9": "1 O at 1.35 to 1.36 Å and 2 C at 1.38 to 1.41 Å", "C7 and C11": "3 H at 1.09 Å and 1 O at 1.42 to 1.43 Å", "C10": "1 C at 1.37 Å and 2 S at 1.75 Å", "C12 and C13": "3 H at 1.09 Å and 1 S at 1.81 Å", "H1, H2, H3, H4, H5, H6, H7, H8, H9, H10, H11, H12, H13 and H14": "1 C at 1.08 to 1.09 Å", "O1 and O2": "2 C at 1.35 to 1.43 Å (116° apart)", "N": "1 C at 1.16 Å", "S1 and S2": "2 C at 1.75 to 1.81 Å (103° apart)", "Br": "1 C at 1.90 Å"}, "lowest_mixture_of_other_formulas": [{"formula": "C", "share_of_atoms": 0.348}, {"formula": "CH4", "space_group": "I-43m", "share_of_atoms": 0.227, "formation_energy_eV_per_atom": -0.258, "structure_is_from": "the Materials Project"}, {"formula": "H2O", "space_group": "R-3", "share_of_atoms": 0.182, "formation_energy_eV_per_atom": -1.067, "structure_is_from": "the Materials Project"}, {"formula": "NH4Br", "space_group": "P-43m", "share_of_atoms": 0.182, "formation_energy_eV_per_atom": -0.6, "structure_is_from": "the Materials Project"}, {"formula": "S", "share_of_atoms": 0.061}], "energy_above_that_mixture_meV_per_atom": 286}, "structure": {"cell": {"a": 8.547, "b": 9.042, "c": 10.802, "alpha": 72.55, "beta": 79.94, "gamma": 61.67}, "sites": [["C", "2i", 0.0138, 0.2255, 0.2546], ["C", "2i", 0.0391, 0.7734, 0.5143], ["C", "2i", 0.067, 0.0878, 0.197], ["C", "2i", 0.0806, 0.345, 0.1992], ["C", "2i", 0.1067, 0.7656, 0.6281], ["C", "2i", 0.1784, 0.0725, 0.0874], ["C", "2i", 0.1757, 0.8123, 0.0898], ["C", "2i", 0.1905, 0.3342, 0.0872], ["C", "2i", 0.2402, 0.1988, 0.0301], ["C", "2i", 0.2685, 0.7664, 0.6207], ["C", "2i", 0.4033, 0.3069, 0.8621], ["C", "2i", 0.395, 0.3348, 0.5032], ["C", "2i", 0.4272, 0.9084, 0.7239], ["H", "2i", 0.0189, 0.9921, 0.2421], ["H", "2i", 0.0309, 0.8678, 0.098], ["H", "2i", 0.2267, 0.7225, 0.0279], ["H", "2i", 0.2346, 0.4332, 0.0451], ["H", "2i", 0.229, 0.7451, 0.1867], ["H", "2i", 0.2901, 0.4308, 0.824], ["H", "2i", 0.318, 0.0259, 0.6736], ["H", "2i", 0.3294, 0.3334, 0.5994], ["H", "2i", 0.3388, 0.2884, 0.4493], ["H", "2i", 0.3738, 0.4667, 0.4536], ["H", "2i", 0.496, 0.2621, 0.7832], ["H", "2i", 0.4722, 0.322, 0.93], ["H", "2i", 0.4393, 0.9231, 0.8178], ["H", "2i", 0.4479, 0.1186, 0.3325], ["O", "2i", 0.2324, 0.9431, 0.0275], ["O", "2i", 0.3464, 0.1766, 0.9224], ["N", "2i", 0.025, 0.2143, 0.5769], ["S", "2i", 0.3691, 0.7307, 0.7616], ["S", "2i", 0.3715, 0.8065, 0.4684], ["Br", "2i", 0.0243, 0.5302, 0.2742]], "relaxed_in": "r²SCAN+rVV10", "before_relaxation": {"source": "a measured one from the Crystallography Open Database", "space_group": "P-1", "cell": {"a": 8.575, "b": 9.11, "c": 11.133, "alpha": 76.11, "beta": 80.87, "gamma": 64.09}, "sites": [["C", "2i", 0.0084, 0.2188, 0.2599], ["C", "2i", 0.0356, 0.781, 0.5143], ["C", "2i", 0.061, 0.0805, 0.2033], ["C", "2i", 0.0734, 0.335, 0.2066], ["C", "2i", 0.1067, 0.7726, 0.626], ["C", "2i", 0.1655, 0.065, 0.0957], ["C", "2i", 0.1709, 0.804, 0.0941], ["C", "2i", 0.1782, 0.3217, 0.0987], ["C", "2i", 0.224, 0.1903, 0.0415], ["C", "2i", 0.2691, 0.7665, 0.6186], ["C", "2i", 0.393, 0.2857, 0.8797], ["C", "2i", 0.4035, 0.3306, 0.5044], ["C", "2i", 0.4243, 0.9065, 0.7296], ["H", "2i", 0.0238, 0.9972, 0.2397], ["H", "2i", 0.0468, 0.8446, 0.1062], ["H", "2i", 0.2137, 0.7211, 0.0432], ["H", "2i", 0.2184, 0.4034, 0.0642], ["H", "2i", 0.2215, 0.7557, 0.173], ["H", "2i", 0.2997, 0.3941, 0.8612], ["H", "2i", 0.3208, 0.008, 0.7182], ["H", "2i", 0.3361, 0.319, 0.5808], ["H", "2i", 0.3651, 0.2999, 0.4417], ["H", "2i", 0.3889, 0.444, 0.4788], ["H", "2i", 0.4604, 0.2566, 0.8047], ["H", "2i", 0.4658, 0.2865, 0.9366], ["H", "2i", 0.4802, 0.9, 0.8001], ["H", "2i", 0.4981, 0.0955, 0.343], ["O", "2i", 0.2168, 0.939, 0.0342], ["O", "2i", 0.3244, 0.1685, 0.9335], ["N", "2i", 0.03, 0.2064, 0.5713], ["S", "2i", 0.3685, 0.7318, 0.755], ["S", "2i", 0.3733, 0.8013, 0.4732], ["Br", "2i", 0.0198, 0.5192, 0.282]]}}, "measured": ["Measured at an unlisted temperature: a = 8.575 Å, b = 9.110 Å, c = 11.133 Å, α = 76.11°, β = 80.87° and γ = 64.09° (Kumar et al., Organic letters, 2008; COD 1504567). The relaxed volume is 7.6% smaller. In the measured cell, the relaxed fractional coordinates put every atom but H within 0.28 Å of its measured place, and every H within 0.49 Å. A measured place of H is often rough, above all where it was found with X-rays, which hardly see H and put it too near the atom that it is bonded to."], "notes_on_the_results": {"notes": ["DFT reaches this structure both by itself and after a learned potential has taken the relaxation's first steps. No distortion of lower symmetry was looked for, except any that an order of spins or orbitals brings, so the crystal may be unstable against one.", "Its volume ends 8% smaller than in the measured structure from which it began. The calculation leaves out thermal and zero-point expansion.", "The strongest bonds, judged by their lengths, form separate C₁₃H₁₄O₂NS₂Br groups, and the shortest contact between those is H–N at 2.38 Å. Between atoms other than H it is N–Br at 3.03 Å.", "No moments survive from a start with parallel spins.", "The band gap is direct, at the zone-boundary point k = (0.5, 0, 0.5). The valence bands are as high at a point near k = (0.53, 0.32, −0.32), to within 0.01 eV. Here k is in the reciprocal axes of the conventional cell."]}, "run_times": {"relaxation_and_ground_state": ["The learned potential PET-MAD, first guess at the structure, which DFT may not use (66 atoms): 50 s on 4 vCPUs (AMD EPYC).", "r²SCAN+rVV10 single point, 2 runs (66 atoms, 18 k-points, spin-polarised): 23 to 31 s each on 16 vCPUs (Intel Xeon).", "r²SCAN+rVV10 relaxation, 5 runs (66 atoms): from 12 s (12 k-points, 2 steps) to 50 s (18 k-points, 16 steps) on 16 vCPUs (Intel Xeon), summing to 2.6 min.", "r²SCAN+rVV10 single point with band energies, 3 runs (66 atoms, 18 k-points): from 26 s (bands at 30 k-points) to 80 s (bands at 98 k-points) on 16 vCPUs (Intel Xeon), summing to 2.5 min.", "Together these used 98 vCPU-minutes."]}}